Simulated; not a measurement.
{"formula": "ScAl7N8", "space_group": "Cm", "property": "band gap's change with temperature", "method": {"name": "the non-adiabatic theory of Allen, Heine and Cardona, with r²SCAN's electrons and harmonic phonons from displaced atoms in a supercell, and a learned potential's thermal expansion", "program": "VASP 6.6.1, with our DFT code for the Born charges, the electronic permittivity and the expansion's effect on the gap; UPET 0.3.1 for the learned potentials; phonopy 4.13.0 to test the phonons; and our own scripts for the force constants, the longest polar waves, Fröhlich's estimate and the expansion", "known_error": "In our tests on tetrahedral group IV, III–V and II–VI semiconductors, 12 slopes near 300 K were typically 12% off measurement, mostly too gentle, and 15 zero-point shifts 40% off (most against the values in Miglio et al., arXiv:2011.12765), mostly too large in size, but other crystals may err far more: in LiH the method missed nearly all of the gap's measured fall from 0 to 300 K."}, "notes": ["Each shift, and each change of the cell, is from the static crystal, whose atoms are at rest. A band edge's shift is positive upward in energy. The edges' wave vectors are the ground state's, and a real or warm crystal may order its valleys otherwise. Excitons, spin–orbit coupling and the phonons' anharmonicity are left out.", "The thermal expansion is by the quasi-harmonic approximation to first order, in the learned potential PET-OMAD, on a structure that the potential relaxed and DFT didn't. Its strains are put on the cell that is given, and DFT gives their effect on the gap.", "Such potentials' expansions are typically 10 to 20% off measurement, and sometimes far more, and they often err on which axis expands more.", "The phonons were calculated in one supercell, of 64 atoms and with one wave vector for its electrons, and interpolated to a mesh of 12×12×14, with a correction for longer polar waves.", "A broadening of the levels by 20 meV leaves the polar phonons' part of the slope unsure by about 20%, and usually too steep.", "The interpolation has the atoms' dipoles but not their quadrupoles, which overstates the piezoelectric coupling to sound, and can steepen the gap's fall by a few hundredths of a meV/K.", "Fröhlich's binding, αħω, is what the field of the polar phonons alone would give a carrier at its band edge, and is only for comparison. Its mass is the square of the mean of √m over directions and over the edge's bands, a polar phonon's energy from the edge.", "The gap at 300 K is the ground state's gap plus the shift, so it has that gap's error.", "The remaining notes are on the crystal's structure and ground state.", "The gap in r²SCAN is typically 20 to 30% too narrow, by our tests."], "caution": "Some of these results are doubtful; see the notes after them.", "structure": {"cell": {"a": 10.037, "b": 6.321, "c": 7.426, "beta": 132.42}, "sites": [["Sc", "2a", 0, 0, 0], ["Al", "2a", 0.0914, 0, 0.6677], ["Al", "2a", 0.5068, 0, 0.0055], ["Al", "2a", 0.5827, 0, 0.6645], ["Al", "4b", 0.2544, 0.253, 0.5017], ["Al", "4b", 0.3413, 0.2476, 0.1728], ["N", "2a", 0.2063, 0, 1.0004], ["N", "2a", 0.2828, 0, 0.6683], ["N", "2a", 0.7004, 0, 0.0034], ["N", "2a", 0.762, 0, 0.6476], ["N", "4b", 0.0329, 0.2643, 0.1804], ["N", "4b", 0.4455, 0.2523, 0.5033]], "relaxed_in": "r²SCAN", "starting_structure": "an ordered model of a disordered alloy, made by putting other elements into a structure from the Materials Project or the Crystallography Open Database and relaxing it with the learned potential PET-OMat"}, "values": {"slope_at_300_K_meV_per_K": -0.64, "zero_point_shift_meV": -492, "shift_at_300_K_meV": -584, "change_from_0_to_300_K_meV": -92, "band_gap_at_300_K_in_r²SCAN_eV": 4.06, "by_vibrations_at_a_fixed_lattice": {"slope_at_300_K_meV_per_K": -0.56, "zero_point_shift_meV": -427, "shift_at_300_K_meV": -510}, "by_thermal_expansion": {"slope_at_300_K_meV_per_K": -0.08, "zero_point_shift_meV": -65, "shift_at_300_K_meV": -74}, "valence_edge_at_a_fixed_lattice": {"slope_at_300_K_meV_per_K": 0.26, "zero_point_shift_meV": 243, "shift_at_300_K_meV": 282}, "conduction_edge_at_a_fixed_lattice": {"slope_at_300_K_meV_per_K": -0.3, "zero_point_shift_meV": -184, "shift_at_300_K_meV": -227}, "frohlich_coupling": {"hole": 2.2, "electron": 0.69}, "frohlich_binding_meV": {"hole": 242, "electron": 75}, "frohlich_mass_m_e": {"hole": 3.5, "electron": 0.32}, "mean_electronic_permittivity": 4.5, "mean_static_permittivity": 8.9, "mean_polar_phonon_meV": 108, "mean_phonon_meV": 63, "rms_displacement_along_one_axis_pm": {"N": {"0 K": 4.9, "300 K": 6.0}, "Al": {"0 K": 4.2, "300 K": 5.7}, "Sc": {"0 K": 3.8, "300 K": 5.8}}, "volume_change_in_a_learned_potential_percent": {"0 K": 0.82, "300 K": 0.91}, "axes_change_at_300_K_in_a_learned_potential_percent": {"a": 0.31, "b": 0.3, "c": 0.33}}, "ground_state": {"method": "r²SCAN", "program": "our DFT code", "energy_above_hull_meV_per_atom": 84, "band_gap_eV": 4.65, "magnetic_order": "none"}, "notes_on_the_results": {"notes": ["A second learned potential, PET-MAD, gives its own expansion, likewise of a structure that it relaxed, which moves the gap by −76 meV at 0 K and −88 meV at 300 K, with a slope of −0.105 meV/K.", "Halving that mesh moves the shifts at 0 and 300 K by 13 and 9 meV, and the slope by 0.03 meV/K.", "Another valley lies close to the valence edge, and may shift differently.", "In VASP's runs for the vibrations, the gap between the wave vectors of the ground state's edges is 4.67 eV before any shift."]}, "run_times": {"this_property": ["Our DFT code, r²SCAN single point (16 atoms, 63 k-points): 7 s on 4 vCPUs (AMD EPYC).", "Our DFT code, r²SCAN single point, 7 runs (16 atoms, 245 k-points): 5 to 10 s each on 16 vCPUs (AMD EPYC), summing to 51 s.", "Our DFT code, r²SCAN DFPT permittivity and Born charges with their ground state (16 atoms, 63 k-points, 63-point k-mesh for the density and further k-points of its own for the field's response): 28 s on 4 vCPUs (Intel Xeon 6975P-C).", "The learned potential PET-OMAD, relaxation, and quasi-harmonic phonons in supercells (16-atom unit cell): 74 s on 16 vCPUs (AMD EPYC).", "Our DFT code, r²SCAN single point with band energies, 6 runs (16 atoms, 63 k-points, bands at 65 k-points): 7 to 9 s each on 16 vCPUs (AMD EPYC), summing to 47 s.", "Our DFT code, r²SCAN single point with band energies, 5 runs (16 atoms): from 8 s (63 k-points, bands at 1 k-point) to 16 s (48 k-points, bands at 64 k-points) on 4 vCPUs (AMD EPYC), summing to 63 s.", "The learned potential PET-MAD, relaxation, and quasi-harmonic phonons in supercells (16-atom unit cell): 1.8 min on 16 vCPUs (AMD EPYC)."]}}